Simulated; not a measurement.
{"material": "amorphous SiO₂/largely crystalline HfO₂ with an oxide layer of 50% Ge and 50% Sr, at 3.6×10¹⁴ cations/cm²", "family": "thinner and thicker dipole layers between amorphous silica and largely crystalline hafnia", "design": {"dopant": "Sr", "codopant": "Ge", "share": 50, "cations": 4}, "added_cations_1e14_per_cm2": {"Ge": 1.81, "Sr": 1.81}, "method": "Learned potentials made this structure. NEP89 quenched the two films, and PET-MAD relaxed them, and then, with every mass set to 25 u, melted the middle of the stack at 5000 K, held it at 3200 K for 4.5 ps, cooled it to 1400 K in 9 ps and then to 100 K, and relaxed it. r²SCAN at 500 eV (PAW, Γ point, dipole correction) then relaxed it for up to 12 steps, towards 0.12 eV/Å. Atoms tagged 0 stayed where the potentials put them, and those tagged 2 moved as one body. The undoped stacks' and crystalline oxides' values were calculated beforehand in the DFT code, with the same PAW files. A threshold shift is the vacuum step of a blank, which is the same stack with a layer of HfO₂, less this stack's. The blank's layer has as many cations as this one. What HSE06 adds to the blank is taken from a blank with eight. No cell was tested for whether bonds still join the silica to the hafnia.", "check_against_measurements": "At this dose the method failed its check. With La, Al and Y, mean shifts from the blank were 0.165 V off, where predicting no shift gives 0.166, though the three came out in the measured order. From the stack with no layer, which wasn't the check's zero, they were 0.05 V off. The measured values were interpolated or scaled from other doses, and the other elements and quantities are unchecked at this one. No measured shift was compared for Ge. Measured with Sr alone, in other stacks: the most negative of five caps of unknown dose (Kirsch et al., Applied Physics Letters, 2008), whose shifts were 0.25 to 0.6 V in size (Sivasubramani et al., VLSI Symposium 2007).", "limits": "There is no silicon channel, gate metal or fixed charge, and the layer was put at the interface by hand. The potentials have no explicit long-range electrostatics. PET-MAD's energies favour large dipoles more than r²SCAN's do, so it probably exaggerates differences between layers. The slab's free faces can set its gap. The melt's height is fixed by an assumed volume for each oxide, which the added thickness mostly repeats.", "note": "This is one small glass. Its step scatters from glass to glass by 0.6 to 1.2 V, depending on the layer, so only the mean of many is a prediction. A state's shares are as the DFT code divides it among the atoms, and another division would give other shares.", "zero_of_the_shifts": "The blank only adds HfO₂ to HfO₂, which should shift nothing, yet its vacuum step lies 0.21 ± 0.05 V from that of the stack with no layer, for an unknown cause. So the zero of these shifts is unsure by about that much, and those from the blank were mostly more negative than the measured ones.", "threshold_shift_of_all_cells_V": {"mean": -0.44, "standard_error": 0.072, "cells": 128, "mean_from_the_stack_with_no_layer": -0.226}, "r2SCAN": {"vacuum_step_hafnia_less_silica_eV": 0.054, "slab_gap_eV": 3.984, "highest_filled_state_shares": {"O": 0.94, "Si": 0.0, "Hf": 0.06, "Sr": 0.0, "Ge": 0.0}, "lowest_empty_state_shares": {"O": 0.64, "Si": 0.11, "Hf": 0.12, "Sr": 0.05, "Ge": 0.08}, "threshold_shift_V": -0.976, "largest_force_left_eV_per_angstrom": 0.097, "dopants": {"Ge": {"effective_coordination_number": 3.97, "oxygen_bond_angstrom": 1.741, "share_of_its_oxygens_on_Si": 0.43, "share_of_its_oxygens_on_Hf": 0.43}, "Sr": {"effective_coordination_number": 5.51, "oxygen_bond_angstrom": 2.529, "share_of_its_oxygens_on_Si": 0.67, "share_of_its_oxygens_on_Hf": 0.58}}, "Si_O_Si_bridges": 42, "oxygens_on_one_Si": 12, "O_O_bonds": 0}, "structure_from_the_learned_potentials": {"cell_angstrom": [10.5, 10.5, 28.0], "elements": "O O Si Si Si O O O Si O O Si O O Si O Si O Si Si O O O O O Si O Si O O O O Si O Si Si O O Si O O O O Si O O O O O O Si O O Si O O O O O O Si O Si O Si Si O O O Si Si O O O O O O O Hf O O Hf O Hf O Hf Hf O Hf O Hf Hf O O Hf O O O Hf O O O O O O Hf O O Hf O O Hf O O Hf O Hf O Hf O Hf Hf Hf O Hf O Hf O O O Hf O O O O O O O O O Hf O O Hf O O Sr O Ge Ge O Sr O O", "tags": "1110001110011001101110100001111000000010001001111010111100111110101110002211112111212211122112112221222112211121111121111221221112121211221111121111111111", "positions_angstrom": [[4.832, 9.582, 10.919], [9.371, 0.72, 10.843], [0.709, 6.556, 11.053], [5.177, 0.056, 6.886], [10.236, 8.836, 7.272], [8.065, 0.122, 8.585], [4.958, 2.661, 12.524], [1.727, 10.299, 10.396], [6.129, 2.649, 11.39], [1.141, 4.42, 7.666], [4.697, 5.555, 5.706], [2.134, 3.433, 15.777], [7.511, 3.138, 12.08], [2.021, 5.082, 5.301], [1.091, 3.98, 6.099], [1.239, 7.976, 11.56], [4.449, 9.18, 12.458], [6.965, 6.523, 6.849], [9.069, 10.047, 9.719], [4.814, 4.796, 9.486], [1.125, 6.294, 9.507], [5.476, 10.496, 8.449], [7.985, 6.782, 9.223], [4.266, 1.364, 6.487], [8.49, 2.088, 6.856], [3.159, 6.142, 5.831], [2.283, 10.496, 5.516], [5.088, 0.379, 9.978], [1.17, 5.192, 11.86], [1.29, 2.406, 10.177], [5.055, 6.193, 10.27], [9.384, 10.019, 6.476], [2.674, 8.983, 6.029], [4.204, 9.258, 6.607], [2.622, 1.268, 6.499], [8.585, 3.684, 6.513], [8.774, 4.814, 7.693], [2.877, 6.382, 7.419], [2.194, 1.228, 9.682], [6.706, 0.15, 6.28], [2.934, 7.616, 5.148], [1.292, 8.655, 6.861], [3.555, 4.708, 13.352], [8.154, 0.487, 7.007], [1.854, 2.555, 5.921], [8.482, 8.914, 10.69], [3.21, 4.648, 9.314], [5.393, 9.757, 13.601], [5.604, 3.646, 10.25], [9.471, 7.399, 7.079], [5.018, 4.043, 13.405], [7.084, 4.106, 5.922], [7.064, 7.137, 11.701], [9.42, 0.615, 12.546], [6.303, 1.202, 10.687], [4.523, 7.55, 12.458], [10.009, 3.853, 5.666], [5.543, 4.683, 8.069], [2.881, 9.662, 12.714], [9.588, 6.485, 11.197], [8.279, 7.33, 10.703], [5.832, 5.227, 12.649], [1.538, 9.558, 11.795], [2.164, 1.002, 8.059], [5.571, 6.536, 11.768], [2.068, 5.464, 8.482], [8.164, 10.465, 13.294], [3.791, 1.338, 10.021], [5.989, 3.648, 14.62], [8.352, 6.4, 7.712], [6.032, 5.204, 6.596], [10.206, 9.215, 8.853], [9.395, 3.176, 21.208], [1.89, 10.036, 20.589], [9.237, 3.046, 17.572], [7.521, 4.459, 19.058], [2.883, 8.564, 15.411], [0.094, 8.454, 15.622], [3.332, 8.436, 21.038], [10.141, 6.421, 17.21], [7.427, 6.701, 20.392], [9.164, 8.326, 17.224], [9.974, 8.52, 22.852], [5.919, 3.453, 19.903], [1.92, 1.441, 22.514], [3.101, 1.4, 20.851], [6.79, 10.457, 14.855], [4.914, 5.464, 19.806], [7.933, 3.221, 14.194], [4.149, 3.218, 21.004], [8.707, 1.257, 21.003], [0.849, 10.437, 18.852], [7.674, 6.815, 17.279], [6.831, 4.592, 21.748], [6.001, 10.381, 19.953], [2.844, 1.985, 15.8], [9.786, 6.87, 20.967], [7.233, 7.583, 22.779], [5.957, 6.456, 21.827], [10.237, 0.09, 17.111], [9.9, 10.011, 20.713], [1.525, 3.392, 20.714], [2.001, 8.488, 22.668], [6.822, 2.023, 20.908], [2.68, 10.287, 17.524], [0.647, 6.762, 22.428], [1.744, 6.652, 20.729], [10.048, 1.476, 19.309], [6.404, 7.446, 18.744], [1.124, 3.489, 17.001], [1.913, 4.867, 22.737], [4.086, 1.432, 17.361], [9.627, 2.118, 13.134], [5.34, 0.593, 16.167], [8.599, 1.202, 17.323], [7.997, 8.706, 19.03], [8.74, 5.08, 20.969], [4.953, 6.832, 17.336], [0.576, 3.19, 18.848], [3.237, 4.587, 15.965], [1.024, 6.62, 18.766], [3.044, 5.012, 21.028], [0.532, 3.224, 22.408], [2.219, 6.81, 17.068], [8.403, 8.379, 21.374], [9.916, 1.259, 22.696], [3.687, 8.518, 17.33], [10.147, 4.996, 19.242], [7.426, 0.855, 18.786], [7.4, 10.173, 21.372], [3.968, 5.144, 17.725], [9.936, 5.05, 22.749], [2.115, 1.688, 18.993], [5.417, 8.228, 20.59], [5.377, 9.228, 18.264], [2.936, 7.993, 19.114], [3.962, 6.603, 22.089], [4.328, 10.36, 21.276], [7.82, 1.685, 15.453], [4.901, 3.395, 17.905], [8.703, 5.0, 17.366], [0.272, 8.486, 18.582], [2.384, 4.953, 18.954], [0.708, 10.109, 22.302], [1.328, 6.46, 14.158], [1.297, 3.624, 14.368], [1.436, 0.063, 15.11], [8.585, 4.581, 15.386], [1.506, 7.452, 15.555], [1.879, 4.988, 13.461], [7.883, 9.592, 16.235], [9.877, 3.333, 10.92], [0.35, 10.232, 12.732], [4.739, 1.342, 19.298]]}, "structure_after_r2SCAN": {"cell_angstrom": [10.5, 10.5, 28.0], "elements": "O O Si Si Si O O O Si O O Si O O Si O Si O Si Si O O O O O Si O Si O O O O Si O Si Si O O Si O O O O Si O O O O O O Si O O Si O O O O O O Si O Si O Si Si O O O Si Si O O O O O O O Hf O O Hf O Hf O Hf Hf O Hf O Hf Hf O O Hf O O O Hf O O O O O O Hf O O Hf O O Hf O O Hf O Hf O Hf O Hf Hf Hf O Hf O Hf O O O Hf O O O O O O O O O Hf O O Hf O O Sr O Ge Ge O Sr O O", "tags": "1110001110011001101110100001111000000010001001111010111100111110101110002211112111212211122112112221222112211121111121111221221112121211221111121111111111", "positions_angstrom": [[4.846, 9.468, 10.863], [9.418, 0.676, 10.834], [0.728, 6.491, 11.054], [5.177, 0.056, 6.886], [10.236, 8.836, 7.272], [8.065, 0.122, 8.585], [5.007, 2.6, 12.535], [1.771, 10.195, 10.349], [6.147, 2.565, 11.38], [1.141, 4.42, 7.666], [4.697, 5.555, 5.706], [2.365, 3.174, 15.632], [7.548, 3.035, 12.039], [2.021, 5.082, 5.301], [1.091, 3.98, 6.099], [1.32, 7.877, 11.584], [4.511, 9.079, 12.419], [6.965, 6.523, 6.849], [9.066, 10.03, 9.713], [4.82, 4.725, 9.495], [1.119, 6.295, 9.489], [5.476, 10.496, 8.449], [7.999, 6.756, 9.227], [4.266, 1.364, 6.487], [8.49, 2.088, 6.856], [3.159, 6.142, 5.831], [2.283, 10.496, 5.516], [5.088, 0.309, 9.989], [1.168, 5.081, 11.786], [1.295, 2.319, 10.208], [5.104, 6.084, 10.318], [9.384, 10.019, 6.476], [2.674, 8.983, 6.029], [4.204, 9.258, 6.607], [2.622, 1.268, 6.499], [8.585, 3.684, 6.513], [8.774, 4.814, 7.693], [2.877, 6.382, 7.419], [2.206, 1.16, 9.691], [6.706, 0.15, 6.28], [2.934, 7.616, 5.148], [1.292, 8.655, 6.861], [3.678, 4.732, 13.115], [8.154, 0.487, 7.007], [1.854, 2.555, 5.921], [8.476, 8.895, 10.668], [3.207, 4.634, 9.305], [5.5, 9.668, 13.507], [5.592, 3.532, 10.219], [9.471, 7.399, 7.079], [5.102, 3.991, 13.412], [7.084, 4.106, 5.922], [7.085, 7.126, 11.702], [9.498, 0.512, 12.525], [6.31, 1.105, 10.705], [4.562, 7.456, 12.461], [10.009, 3.853, 5.666], [5.543, 4.683, 8.069], [2.948, 9.588, 12.683], [9.61, 6.481, 11.206], [8.296, 7.311, 10.704], [5.984, 5.166, 12.699], [1.609, 9.469, 11.758], [2.164, 1.002, 8.059], [5.629, 6.445, 11.805], [2.068, 5.464, 8.482], [8.27, 10.31, 13.257], [3.793, 1.269, 10.047], [6.068, 3.544, 14.619], [8.352, 6.4, 7.712], [6.032, 5.204, 6.596], [10.206, 9.215, 8.853], [9.699, 2.846, 21.082], [2.193, 9.707, 20.463], [9.569, 2.712, 17.417], [7.811, 4.114, 18.904], [3.136, 8.222, 15.264], [0.354, 8.189, 15.569], [3.635, 8.107, 20.911], [10.414, 6.131, 17.104], [7.731, 6.36, 20.269], [9.403, 8.02, 17.14], [10.277, 8.19, 22.726], [6.223, 3.124, 19.8], [2.223, 1.112, 22.388], [3.404, 1.07, 20.725], [6.921, 10.184, 14.836], [5.244, 5.169, 19.654], [7.978, 2.998, 14.175], [4.452, 2.889, 20.878], [9.01, 0.927, 20.877], [1.115, 10.098, 18.737], [7.951, 6.49, 17.177], [7.134, 4.263, 21.622], [6.312, 10.007, 19.819], [2.976, 1.691, 15.771], [10.09, 6.54, 20.84], [7.536, 7.253, 22.653], [6.261, 6.127, 21.701], [10.463, -0.223, 17.024], [10.204, 9.682, 20.586], [1.828, 3.062, 20.588], [2.304, 8.158, 22.542], [7.134, 1.713, 20.795], [2.876, 9.908, 17.437], [0.95, 6.433, 22.301], [2.047, 6.322, 20.603], [10.386, 1.178, 19.218], [6.642, 7.05, 18.633], [1.386, 3.411, 16.863], [2.216, 4.537, 22.611], [4.229, 1.135, 17.328], [9.663, 2.008, 13.127], [5.415, 0.149, 16.144], [8.841, 0.903, 17.188], [8.231, 8.387, 18.932], [9.043, 4.75, 20.842], [5.223, 6.484, 17.182], [0.887, 2.883, 18.704], [3.553, 4.26, 15.737], [1.31, 6.304, 18.654], [3.347, 4.683, 20.902], [0.835, 2.895, 22.282], [2.496, 6.47, 16.944], [8.706, 8.05, 21.248], [10.219, 0.93, 22.57], [3.982, 8.203, 17.194], [10.44, 4.666, 19.121], [7.745, 0.542, 18.696], [7.703, 9.843, 21.246], [4.222, 4.813, 17.553], [10.24, 4.721, 22.623], [2.448, 1.405, 18.804], [5.72, 7.898, 20.464], [5.666, 8.843, 18.146], [3.245, 7.654, 18.984], [4.265, 6.273, 21.963], [4.631, 10.031, 21.149], [7.828, 1.447, 15.439], [5.108, 3.055, 17.801], [9.008, 4.686, 17.268], [0.536, 8.163, 18.486], [2.694, 4.637, 18.842], [1.011, 9.78, 22.176], [1.34, 6.12, 14.156], [1.584, 3.299, 14.178], [1.692, -0.255, 15.035], [8.78, 4.3, 15.297], [1.736, 7.152, 15.475], [1.988, 4.764, 13.328], [8.113, 9.306, 16.124], [9.882, 3.273, 10.938], [0.428, 10.145, 12.691], [5.035, 0.977, 19.184]]}, "run_times": ["melt and quench of 2 cells with the learned potential PET-MAD, 64 runs (154 atoms): 1,842 to 5,367 s each on 4 vCPUs (AMD EPYC, Intel Xeon).", "r²SCAN relaxation, 128 runs (154 atoms): 109 to 813 s each on 16 vCPUs (AMD EPYC, Intel Xeon).", "HSE06 single point, 4 runs (154 atoms): 447 to 645 s each on 16 vCPUs (AMD EPYC)."]}